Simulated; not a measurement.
{"property": "core-level binding energies and their shifts (XPS)", "surface": "bare β-Si₃N₄(10-10)", "species": "SiMe3Cl (chlorotrimethylsilane), after a reaction on the surface. It is split into C3H9Si (bonded to the surface's N) and Cl (bonded to the surface's Si). Within the adsorbate 1 Si–Cl bond opened.", "structure_from": "r²SCAN+rVV10 in our DFT code relaxed it, after a search with a learned potential. That search was for the whole adsorbate and met this product on the way, so other products may lie lower, and the barrier to it wasn't calculated. In that functional it lies at -3.87 eV from the clean slab and the free adsorbate.", "slab": "The slab was cut from the bulk crystal, with six planes of Si. Its lowest layers are held at the bulk's places, and their cut bonds are capped with H. Its top was annealed with the learned potential PET-MAD-S 1.6, and r²SCAN+rVV10 then chose among several forms. Here its cell has 37 Si, 48 N, 21 H, 3 C and Cl in all, on 1.32 nm², which makes 0.76 of the added species per nm². This is the cleaved face, on which half of the threefold Si atoms have sunk towards a fourth N. It has states in the gap.", "definition": "A binding energy is the energy that takes one electron out of that atom's core shell, with the other electrons relaxed and the nuclei held, as in the main line of an X-ray photoelectron spectrum (XPS). It counts from the clean face's vacuum level, with the substrate's own lines held where they are on the clean face, as spectra are aligned in practice. A measured spectrum counts from the sample's Fermi level, and so lies several eV lower, so it's the distances between the lines here, the substrate's included, that compare with one. A shift is this line less the other, so that a positive one is a higher binding energy. Its initial-state part is the change in the depth of the shell's Kohn–Sham level without a hole, and its final-state part is the rest, which is negative where the hole is better screened. Satellites, multiplets and vibrations are left out.", "method": "Plane-wave PAW DFT in VASP 6.6.1, in r²SCAN, HSE06 and PBEsol, all on that one structure, with a cutoff of 450 eV, real-space projectors, Gaussian smearing of 0.05 eV, the Γ point, and the Coulomb kernel cut off across the vacuum. The PAW files are Si_GW, N_GW, H, C and Cl_GW. Each energy is the difference of two self-consistent total energies, with and without the hole (ΔSCF). The hole is spherical and has no spin, and the rest of the core is frozen. The runs have no spin. The electron leaves the slab. Our own classical correction turns the thin slab, with a hole in every cell, into a thick solid with one hole. It treats the hole as a charge in a layered dielectric (after Komsa and Pasquarello, Phys. Rev. Lett. 110, 095505, 2013), whose permittivity is the slab's own answer to a field in r²SCAN. With a hole the bands' fillings are held, with few or no empty bands, so VASP's warnings of too few bands and of their order are expected. The energy is minimised until a step gains under 3 meV, or for at most 16 steps (twice, if those still gain over 30), in PBEsol from the ground state's orbitals, and then in each other functional from the last one's. That aims at the state which grows out of the ground state, though where the hole pulls an empty level down, electrons can drift into it. Charges are Bader's, from critic2, and count the hole's own. They're only a rough guide to a shift, since a hole makes its atom's basin swell, and the border between two atoms of one element moves easily. So a species' gain of Bader electrons overstates what the hole draws from the slab, most of all where its atom is bonded to the surface. A bond here is a distance within about 0.4 Å of the sum of two covalent radii. For H that is 0.3 Å, so a line's fragment may be named without an H that bridges to the surface.", "scale": "The calculation gives only differences, so each functional is made to match one measured line of each element, which no shift depends on: Si 2p3/2 at 107.1 eV in SiH4 gas (our estimate from the 107.3 eV that Ozaki et al., 2016 give for Si 2p, which we take for the doublet's centre); Cl 2p3/2 at 207.39 eV in HCl gas (as given by Beach, 1985); C 1s at 290.84 eV in CH4 gas (as given by Wang and Chong, 2025); N 1s at 405.52 eV in NH3 gas (as given by Jana and Herbert, 2023).", "known_errors": "Our lab check was on OH, water and small molecules on oxides, half of them on TiO₂. r²SCAN missed 14 measured shifts between two lines of one element in one sample by 0.30 eV on average, or 11% of their mean size (HSE06 by 0.31 eV and PBEsol by 0.29 eV), and by 1.1 at most, and had the right sign in 14 of the 14 of 0.2 eV or more. It missed 4 distances between lines of unlike elements by 0.34 eV on average, or 0.16% (HSE06 by 0.26 eV and PBEsol by 0.53 eV), and by 0.5 at most. That met our own marks. It had no case like this one, with such a species on this sort of substrate, so these values' errors may be larger. On the molecules by which we chose the PAW files, r²SCAN's shifts differed on average from those of all-electron PySCF, whose whole core relaxes, by 0.18 eV for Si (7%; 6 molecules; 0.11 eV in the final-state part alone), 0.09 eV for Cl (3%; 7 molecules; 0.03 eV in the final-state part alone), 0.05 eV for C (1%; 10 molecules; 0.03 eV in the final-state part alone) and 0.04 eV for N (1%; 8 molecules; 0.02 eV in the final-state part alone). In tests on a few insulators and semiconductors, a line moved by 0.03 eV on average and 0.16 at most with the holes twice as far apart, at the same coverage (21 holes, in PBEsol); by 0.03 eV on average and 0.10 at most with a thicker slab (9 holes, in PBEsol); by 0.01 eV on average and 0.08 at most with a finer k-mesh (15 holes, in PBEsol); by 0.03 eV on average and 0.13 at most with a cutoff of 600 eV and exact projectors (9 holes, in r²SCAN). Between our thin slabs of one compound, the distance of the substrate's own lines from each other varies by up to about 0.4 eV (0.7 in SrTiO₃). No shift of a surface species from a free molecule was checked against measurements, and such a one also has the error of the face's vacuum level. The lines are for this coverage, and include the field of the species in the other cells. In three PBEsol tests outside metals, a quarter of the coverage moved a line by 0.14 to 0.37 eV, or 14 to 27% of the species' change to the vacuum level. A line also depends on its structure: bonds 0.02 Å shorter moved one molecule's Hf 4f by 0.22 eV.", "substrate": {"about": "Its own lines are of a hole on one atom near the clean slab's middle, which is only 2 Å under its outermost atoms, moved by their initial-state shifts to the mean of that element's atoms there.", "binding_energy_eV": {"Si 2p3/2": {"r²SCAN": 107.39, "HSE06": 107.44, "PBEsol": 107.27}, "N 1s": {"r²SCAN": 403.51, "HSE06": 403.59, "PBEsol": 403.66}}, "standard_deviation_of_those_atoms'_levels_in_r²SCAN_eV": {"Si": 0.34, "N": 0.62}, "electronic_permittivity_in_the_slab's_middle_in_r²SCAN": 4.0, "change_of_the_vacuum_level_from_the_clean_face's_in_r²SCAN_eV": -0.32}, "lines": [{"line": "Si 2p3/2", "atom": "Si1", "which_is": "Si in C3H9Si, bonded to 3 C, and to N of the surface", "atoms_like_it_with_itself": 1, "bond_lengths_ang": {"C": [1.86, 1.87, 1.88], "surface N": [1.8]}, "height_over_the_clean_face's_outermost_heavy_atom_ang": 1.8, "binding_energy_eV": {"r²SCAN": 105.98, "HSE06": 106.0, "PBEsol": 105.96}, "shifts": [{"from": "the substrate's own line", "eV": {"r²SCAN": -1.41, "HSE06": -1.44, "PBEsol": -1.31}, "initial-state_part_in_r²SCAN_eV": -1.65, "final-state_part_in_r²SCAN_eV": 0.24}, {"from": "free SiMe3Cl's Si bonded to 3 C and Cl", "eV": {"r²SCAN": -0.94, "HSE06": -0.95, "PBEsol": -0.94}, "initial-state_part_in_r²SCAN_eV": 0.22, "final-state_part_in_r²SCAN_eV": -1.16}], "in_r²SCAN": {"bader_charge_without_and_with_the_hole_e": [2.84, 2.06], "species'_gain_of_bader_electrons_with_the_hole": 0.32, "correction_for_the_hole's_images_already_included_eV": 2.26}}, {"line": "Cl 2p3/2", "atom": "Cl2", "which_is": "Cl, bonded to Si of the surface", "atoms_like_it_with_itself": 1, "bond_lengths_ang": {"surface Si": [2.05]}, "height_over_the_clean_face's_outermost_heavy_atom_ang": 2.4, "binding_energy_eV": {"r²SCAN": 205.39, "HSE06": 205.38, "PBEsol": 205.37}, "shifts": [{"from": "free SiMe3Cl's Cl bonded to Si", "eV": {"r²SCAN": 0.06, "HSE06": 0.08, "PBEsol": 0.05}, "initial-state_part_in_r²SCAN_eV": 1.23, "final-state_part_in_r²SCAN_eV": -1.17}], "in_r²SCAN": {"bader_charge_without_and_with_the_hole_e": [-0.76, 0.02], "species'_gain_of_bader_electrons_with_the_hole": 0.2, "correction_for_the_hole's_images_already_included_eV": 2.25}}, {"line": "C 1s", "atom": "C3", "which_is": "C in C3H9Si, bonded to 3 H and Si", "atoms_like_it_with_itself": 2, "bond_lengths_ang": {"H": [1.09, 1.09, 1.1], "Si": [1.86]}, "height_over_the_clean_face's_outermost_heavy_atom_ang": 2.6, "binding_energy_eV": {"r²SCAN": 288.93, "HSE06": 288.94, "PBEsol": 288.98}, "shifts": [{"from": "free SiMe3Cl's C bonded to 3 H and Si", "eV": {"r²SCAN": -1.22, "HSE06": -1.23, "PBEsol": -1.21}, "initial-state_part_in_r²SCAN_eV": -0.06, "final-state_part_in_r²SCAN_eV": -1.16}], "in_r²SCAN": {"bader_charge_without_and_with_the_hole_e": [-0.77, -1.42], "species'_gain_of_bader_electrons_with_the_hole": 0.11, "range_of_the_like_atoms'_initial-state_shifts_from_this_one_eV": [0.0, 0.2], "correction_for_the_hole's_images_already_included_eV": 2.35}}, {"line": "C 1s", "atom": "C4", "which_is": "C in C3H9Si, bonded to 3 H and Si", "atoms_like_it_with_itself": 1, "bond_lengths_ang": {"H": [1.09, 1.09, 1.09], "Si": [1.88]}, "height_over_the_clean_face's_outermost_heavy_atom_ang": 2.5, "binding_energy_eV": {"r²SCAN": 289.56, "HSE06": 289.58, "PBEsol": 289.58}, "shifts": [{"from": "free SiMe3Cl's C bonded to 3 H and Si", "eV": {"r²SCAN": -0.59, "HSE06": -0.59, "PBEsol": -0.61}, "initial-state_part_in_r²SCAN_eV": 0.58, "final-state_part_in_r²SCAN_eV": -1.17}], "in_r²SCAN": {"bader_charge_without_and_with_the_hole_e": [-0.67, -1.39], "species'_gain_of_bader_electrons_with_the_hole": 0.11, "correction_for_the_hole's_images_already_included_eV": 2.33}}, {"line": "N 1s", "atom": "N5", "which_is": "surface N bonded to 2 Si, and to Si of the species", "atoms_like_it_with_itself": 1, "bond_lengths_ang": {"Si": [1.7, 1.72], "species Si": [1.8]}, "height_over_the_clean_face's_outermost_heavy_atom_ang": 0.0, "binding_energy_eV": {"r²SCAN": 402.92, "HSE06": 402.98, "PBEsol": 403.07}, "shifts": [{"from": "the substrate's own line", "eV": {"r²SCAN": -0.59, "HSE06": -0.61, "PBEsol": -0.59}, "initial-state_part_in_r²SCAN_eV": -0.61, "final-state_part_in_r²SCAN_eV": 0.02}], "in_r²SCAN": {"bader_charge_without_and_with_the_hole_e": [-2.29, -1.72], "correction_for_the_hole's_images_already_included_eV": 2.03}}, {"line": "Si 2p3/2", "atom": "Si6", "which_is": "surface Si bonded to 3 N, and to Cl of the species", "atoms_like_it_with_itself": 1, "bond_lengths_ang": {"N": [1.69, 1.71, 1.75], "species Cl": [2.05]}, "height_over_the_clean_face's_outermost_heavy_atom_ang": 0.4, "binding_energy_eV": {"r²SCAN": 108.04, "HSE06": 108.11, "PBEsol": 107.89}, "shifts": [{"from": "the substrate's own line", "eV": {"r²SCAN": 0.65, "HSE06": 0.67, "PBEsol": 0.61}, "initial-state_part_in_r²SCAN_eV": 0.55, "final-state_part_in_r²SCAN_eV": 0.1}], "in_r²SCAN": {"bader_charge_without_and_with_the_hole_e": [3.06, 2.92], "correction_for_the_hole's_images_already_included_eV": 2.04}}], "agreement_of_the_functionals": {"shifts_whose_sign_they_agree_on": 6, "shifts_whose_sign_they_disagree_on": 0, "other_shifts_within_0.1_eV_of_zero_in_one_or_more": 1, "their_mean_span": "0.04 eV, or 5% of the shifts' mean size"}, "clean_face's_top_atoms'_binding_energies_in_r²SCAN_eV": ["N bonded to 2 Si, 0.0 Å deep: 400.91", "Si bonded to 3 N, 0.1 Å deep: 108.28", "N bonded to 3 Si, 0.4 Å deep: 403.96", "Si bonded to 4 N, 0.7 Å deep: 106.92", "Si bonded to 4 N, 0.6 Å deep: 108.38", "N bonded to 4 Si, 1.9 Å deep: 404.13"], "structure": {"about": "In Å, with z along the outward normal. The atoms with lines are numbered, and the rest of the species and the slab's nearest atoms follow.", "cell_ang": [[11.558, 0.0, 0.0], [-1.572, 11.451, 0.0], [0.0, 0.0, 21.0]], "atoms": ["Si1 0.00 0.00 0.00", "Cl2 -1.46 -3.94 0.61", "C3 1.04 -1.32 0.80", "C4 0.70 1.63 0.63", "N5 0.09 -0.01 -1.80", "Si6 -1.23 -3.75 -1.42", "C -1.73 -0.11 0.70", "H -1.64 0.14 1.76", "H -2.39 0.62 0.23", "H -2.16 -1.11 0.65", "H 2.11 -1.11 0.69", "H 0.79 -1.33 1.86", "H 0.89 -2.32 0.41", "H 0.78 1.51 1.72", "H 1.71 1.85 0.27", "H 0.04 2.47 0.43", "N -2.22 -4.86 -2.22", "Si 1.08 1.12 -2.58", "N 0.40 -3.99 -1.87", "Si -0.76 -1.04 -2.88", "N -1.72 -2.13 -1.86", "N -0.50 -9.57 -1.85", "N 2.24 -1.86 -1.89", "N 0.55 2.75 -2.22", "N -3.93 -0.21 -1.89", "N 0.90 0.95 -4.29", "N 0.21 -2.07 -3.87", "N 2.82 0.92 -2.34", "N -2.02 -0.26 -3.82", "Si -3.33 -1.77 -2.06", "Si 1.07 -5.45 -2.35", "Si -1.76 -6.50 -2.56", "Si 1.61 3.96 -1.92", "Si -3.92 -4.66 -2.54", "Si 1.37 -2.86 -2.82", "Si -1.34 -10.50 -2.87", "N 3.23 3.62 -1.87", "Si 0.40 -8.42 -2.58", "Si 3.23 -0.80 -2.59", "N -0.01 -6.72 -2.33"]}, "run_times": ["the ground state of a slab in VASP, in PBEsol and then r²SCAN and then HSE06, with its answer to a field (110 atoms): 663 s on 16 vCPUs (AMD EPYC).", "a core hole of a slab in VASP, in PBEsol and then r²SCAN and then HSE06, 6 runs (110 atoms): 337 to 440 s each on 16 vCPUs (AMD EPYC, Intel Xeon)."]}